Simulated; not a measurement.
{"fragment": "Al(N(CH3)2)", "formula": "AlC2H6N", "covered_by": "Al*, 16 in the cell, or 15.8 a nm²", "face": "RhAl(110)", "about": "Part of a network of reactions for the thermal atomic layer deposition of RhAl on itself. The slab was cut from the crystal at rev-vdW-DF2's lattice (a = 2.990 Å), and is 6.4 Å thick, with its lowest 50% of atoms held and Al and Rh outermost. In rev-vdW-DF2 it had the lowest surface energy of 8 endings of 5 low-index faces that aren't polar, each in its smallest cell, at chemical potentials midway between those of the film's equilibria with its two neighbouring solids. In rev-vdW-DF2's tests of this slab with Cl, CO and an adatom, a finer k-mesh than the energies' moved an energy of adsorption by up to 0.04 eV (2.3%), a wider cell (where the site was the same) by 0.009 eV (0.5%), and more held layers by 0.06 eV (3.7%), where the percentages are of those energies' mean size.", "method": "Plane-wave PAW DFT in our DFT code. rev-vdW-DF2 made the structures and vibrations, from starts that learned potentials proposed, and r²SCAN+rVV10, optB88-vdW and RPBE are single points on those structures. optB88-vdW is close kin to rev-vdW-DF2, so their agreement shows little. RPBE has no dispersion, so it binds large fragments too weakly, to the slab and to each other. A star marks what is adsorbed. Energies are electronic, with no zero-point energy unless they say so. PET-MAD ran with D3 dispersion. The slab is Al32Rh32, with its lowest 32 atoms held, in a cell of 1.01 nm² by 27.5 Å, with a dipole correction. Its k-mesh is 2×2 shifted for structures and 3×3 for energies, which are extrapolated from a Gaussian smearing of 0.2 eV. Each energy had a search for lower electronic states. rev-vdW-DF2's also tested for a magnet, and the other methods have spin only where it found one. In a bond or a structure the slab's atoms are marked (s) and the layer's (l), and z is from the slab's highest atom under the layer alone. Atoms count as bonded within 1.22 times the sum of their covalent radii plus 0.1 Å, and hollows of different stacking aren't told apart. Wavenumbers are with the slab held still, so by the reduced mass the stretch of a bond to one of its atoms is too low, by up to about half where that atom is much the lighter. The layer is held still too, so the stretch of a heavy atom's bond to one of its light atoms can be several times too low. The layer serves as the surface. Its atoms stay near their places in the lowest arrangement found in which all touch the slab, and none of the slab's moves by over about 1.8 Å. Each energy is taken against that layer alone. Whatever the equation names is added to the whole layer. Whether such a layer would form, or last at a process's temperature, isn't tested here.", "the_layer_alone_in_rev-vdW-DF2": {"copies_by_their_bonds": {"Al to 1 Al and 1 Rh": 4, "Al to 1 Al and 2 Rh": 4, "Al to 2 Al and 1 Rh": 4, "Al to 2 Al": 2, "Al to 2 Al and 2 Rh": 2}, "contacts_of_bonding_length_between_copies": {"Al–Al": 48}}, "known_errors": ["Against 9 binding energies of H, O and small molecules on Ru, Rh and Ir, derived from measurements, the mean absolute error was 0.33 eV (29% of the mean size) in rev-vdW-DF2, 0.49 (43%) in r²SCAN+rVV10, 0.33 (29%) in optB88-vdW and 0.29 (25%) in RPBE. In rev-vdW-DF2, all of them were too strong. RPBE's error is mostly that of NH₃ and two alkanes, which it binds too weakly or not at all. In rev-vdW-DF2, 7 differences between them of over 0.2 eV (0.61 on average) were 25% off, and 100% had the right sign. So rev-vdW-DF2 missed our pass mark (0.2 eV and 25%, with differences under 50% off and 85% right in sign). Trends between faces are barely tested. No measured case had a halogen, a precursor or a large ligand, or was on Mo or a compound.", "In all 26 whole reactions that were checked against tabulated enthalpies (of metal halides, carbonyls and RuO₄), all four methods put the way from the gaseous precursor to the film too far uphill, by a mean 1.6 to 1.9 eV a molecule (47% to 57% of the mean size). Their spread doesn't show this error, and how it's shared among the steps is unknown.", "That check is of clean faces. Among spectators only two values were checked, water's binding among O on Ru and CO's barrier to burning among O on Rh (with 0.44 of a layer, against the measured 0.5), and the mean absolute error was 0.18 eV (20% of the mean size) in rev-vdW-DF2, 0.33 (37%) in r²SCAN+rVV10, 0.18 (21%) in optB88-vdW and 0.27 (30%) in RPBE. These are too few for a pass.", "A lower arrangement may exist. A fragment that is no step's reactant has seldom had such a start.", "Of 161 random states and tops on covered faces, a search twice as long from another seed found one lower by over 0.1 eV for 29 (18%), by 1.12 eV at most, and only a higher one for 25. It found one for 1 of the 2 that had none.", "In 14 random cases with no spin in the narrower cells, VASP's r²SCAN+rVV10 gave the saddles' heights over their two ends within 0.008 eV of this program's on average (1.0% of their mean size), and 0.04 eV at worst."], "search": "The learned potential PET-MAD relaxed 112 starts, and then 64 changes to the lowest. Another learned potential relaxed the lowest again, with more starts. DFT relaxed 5 of the proposed structures.", "reaction": "Al(solid) + 2 CH4(g) + NH3(g) → Al(N(CH3)2)* + 2.5 H2(g)", "its_energy_eV": {"covered": {"rev-vdW-DF2": 0.97, "r²SCAN+rVV10": 1.45, "optB88-vdW": 0.72, "RPBE": 1.99, "range": "1.27 eV, 99% of their mean size (0.73 eV without RPBE)", "signs": "agree"}, "clean": {"rev-vdW-DF2": -0.05, "r²SCAN+rVV10": 0.07, "optB88-vdW": -0.2, "RPBE": 0.76}}, "rise_from_the_clean_face_eV": {"rev-vdW-DF2": 1.03, "r²SCAN+rVV10": 1.38, "optB88-vdW": 0.91, "RPBE": 1.23, "range": "0.47 eV, 41% of their mean size (0.47 eV without RPBE)", "signs": "agree"}, "in_rev-vdW-DF2": {"bonded": "Al to 5 Al; N to 1 Al", "bonded_on_the_clean_face": "Al to 2 Al and 2 Rh", "bonds_to_the_slab_Å": {"Al1–Al(l)": [2.57, 2.62, 2.77, 2.94, 3.01], "N6–Al(l)": [2.02]}, "own_bonds_Å": {"Al1–N6": 2.02, "C2–N6": 1.48, "N6–C7": 1.48}, "bader_charge_e": -0.33, "bader_charges_e": {"Al1": 0.56, "C2": 0.28, "N6": -1.5, "C7": 0.29}, "work_function_eV": {"the_layer_alone": 4.21, "with_it": 3.53}, "structure_Å": "Al1 0.00 0.00 4.18; C2 -0.41 2.43 5.77; H3 -1.06 3.28 6.04; H4 -0.03 1.97 6.69; H5 0.44 2.82 5.19; N6 -1.17 1.45 4.96; C7 -2.29 0.91 5.75; H8 -1.92 0.41 6.67; H9 -2.86 0.17 5.16; H10 -2.98 1.71 6.05; Al(l) -1.16 -0.22 1.84; Al(l) -0.13 -2.59 2.64; Al(l) 2.22 -0.91 3.27; Al(l) 1.03 1.32 1.97; Al(l) -1.72 2.15 3.15"}, "doubts": ["Some of these results are doubtful; see the notes after them."], "notes_on_the_results": {"doubts": ["Al(N(CH3)2)* moves an atom of the slab or the layer by 1.05 Å, so it doesn't simply lie on the face as that was cut."]}, "run_times": ["a search for a fragment's layers with the learned potential PET-MAD (84 atoms): 952 s on 16 vCPUs (AMD EPYC).", "anneals by molecular dynamics, and relaxations with a learned potential, and not DFT (80 atoms): 127 s on one shared H100.", "relaxations with a learned potential, and not DFT, 2 runs (80 to 90 atoms): 1 to 32 s each on one shared H100.", "rev-vdW-DF2 relaxation of a slab in our DFT code, 8 runs (80 to 90 atoms): 39 to 704 s each on 16 vCPUs (AMD EPYC, Intel Xeon).", "rev-vdW-DF2 single point on a slab in our DFT code, with a search for lower electronic states, 5 runs (80 to 90 atoms): 32 to 899 s each on 16 vCPUs (AMD EPYC, Intel Xeon).", "a search for a fragment's poses with the learned potential PET-MAD (90 atoms): 825 s on 16 vCPUs (AMD EPYC).", "r²SCAN+rVV10 single point on a slab in our DFT code, with a search for lower electronic states, 2 runs (80 to 90 atoms): 152 to 458 s each on 16 vCPUs (AMD EPYC, Intel Xeon).", "optB88-vdW single point on a slab in our DFT code, with a search for lower electronic states, 2 runs (80 to 90 atoms): 41 to 44 s each on 16 vCPUs (AMD EPYC, Intel Xeon).", "RPBE single point on a slab in our DFT code, with a search for lower electronic states, 2 runs (80 to 90 atoms): 55 to 87 s each on 16 vCPUs (Intel Xeon).", "rev-vdW-DF2 force constants of an adsorbate by finite differences in our DFT code, 2 runs (90 atoms): 333 to 404 s each on 16 vCPUs (AMD EPYC)."]}